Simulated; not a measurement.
{"material": "HfO2 with Y on 3.12% of the cation sites and F on 1.56% of the anion sites, stress-free", "series": ["Fluorite oxides with 1 Y on cation sites and 1 F on anion sites, in a cell of 32 formula units, stress-free: the host changes", "HfO2 with 1 X on cation sites and 1 F on anion sites, in a cell of 32 formula units, stress-free: the element X changes", "HfO2 with 1 Y on cation sites and 1 X on anion sites, in a cell of 32 formula units, stress-free: the element X changes", "HfO2 with n Y on cation sites and n F on anion sites, in a cell of 32 formula units, stress-free: the number n changes"], "method": "Plane-wave PAW DFT in our DFT code, with static nuclei, in a neutral periodic cell of 32 formula units, Hf31YO63F. Structures were searched with the learned potential PET-MAD, which also proposed the steps, and relaxed on r²SCAN+rVV10's forces at the k-point (¼, ¼, ¼). Values in r²SCAN, PBEsol and LDA are each relaxed again in that functional, on its own lattice, and HSE06's are single points on the r²SCAN+rVV10 structures. Energies, gaps and charges are taken on four k-points that include Γ, after a search for lower electronic states, which also tries spin in the main method, and in the others if the gap is narrow. A gap is between the last filled and the first empty level there, a defect's included. The smooth cutoff is centred at 570 eV, or 510 eV in HSE06. The cell's edges are free and its angles held. The polar phase's long axis is a, its polar and spacer layers alternate along b, and its polar axis is c. Space groups are those of the pure oxides. The starting state was tested for a plateau by relaxing its atoms further, towards 0.001 eV/Å, and then its cell if they moved, and any fall of over 0.5 meV per formula unit was kept. The reversed states and any minimum on a route weren't tested so. The cations are in one fixed quasi-random arrangement. Coordinations are Hoppe's effective ones, with their weighted bond lengths. The dopants' and vacancies' sites aren't searched again in the reversed state, so it can differ in energy. Uniform reversal is a climbing elastic band on which the rows of anions along c are held in step, as is the ions' net shift along a and b. The atoms are otherwise free. A barrier is its top over the starting state. That top wasn't tested for a second unstable direction, so a lower way may lie beside it. The polarisation is half the charge that a reversal moves along c, by Berry phases. Those phases, and the images' and the reversed state's energies, are at (¼, ¼, ¼). The steepest slope is the field along c at which the band's own path would run downhill throughout. Nothing is relaxed in a field, so it only estimates the intrinsic coercive field. Real films switch by nuclei and moving walls, at lower fields. The free path holds no atoms, and its barrier depends on the cell's size. It was searched with PET-MAD, on which its way between the saddles rests. The other methods have only the saddle that is highest in the main one.", "known_errors": ["The checks against measurements give mean differences, for r²SCAN+rVV10 unless another method is named. Our marks were set beforehand. A value's is in brackets, and changes between compositions or stresses have to be within 50% of their size, with 80% going the right way.", "The polarisation by the tetragonal route, against spontaneous ones inferred from Y-doped HfO2 films: 12% off on 3 values (mark 20%). This met our marks.", "That polarisation, against √3 times the remanent one of (111) HfO2 films with Ce, Y or Zr: 2.1 times as large on 5 values (mark 20%); the changes are 46% off; 2 of 2 go the right way. This missed our marks. A remanent value counts only the part of a film that is polar and switches.", "The steepest slope of a uniform reversal's energy against its polarisation, on the route where it's least, against the coercive fields along c of (111) HfO2 films with Ce, Y or Zr: 7.7 times as large on 5 values (mark 50%). This missed our marks. Films switch by nuclei and moving walls.", "Barriers have no measured values. Other dopants weren't checked, nor the effects of vacancies or strain.", "VASP's r²SCAN+rVV10 differs by 4% on 22 barriers (of 74 meV per formula unit on average).", "In undoped crystals, on 24 barriers (of 106 meV per formula unit on average), the differences from the RPA are 5% for r²SCAN+rVV10, 7% for r²SCAN, 5% for PBEsol, 9% for LDA and 12% for HSE06.", "The free path is searched twice, the second time harder, and the lower sound one is kept. ", "Our DFT code warns that the Berry phases' mesh is coarse, but 2×2×4 k-points changed 15 polarisations by 0.3% at most.", "Another quasi-random arrangement of the dopants changed 48 uniform barriers by 11% on average, and 37 meV per formula unit at most."], "starting_state": {"r²SCAN+rVV10": {"a_b_c_A": [5.239, 5.029, 5.057], "volume_per_cation_site_A3": 33.31, "by_element": {"Y": {"coordination": 6.9, "bond_A": 2.244, "bader_charge_e": 2.26}, "Hf": {"coordination": 6.8, "bond_A": 2.132, "bader_charge_e": 2.73}, "O": {"coordination": 3.4, "bond_A": 2.133, "bader_charge_e": -1.37}, "F": {"coordination": 3.0, "bond_A": 2.2, "bader_charge_e": -0.82}}, "mean_anion_shifts_from_fluorite_A": {"tetragonal_along_a": 0.351, "polar_along_c": 0.284, "antipolar_along_c": 0.285}}, "gap_eV": {"r²SCAN+rVV10": 4.94, "HSE06": 6.11}}, "uniform_reversal": {"by the tetragonal structure": {"motion": "The threefold oxygens go back through their fluorite sites, and the same layers end polar.", "barrier_meV_per_formula_unit": {"r²SCAN+rVV10": 82.9, "r²SCAN": 82.4, "PBEsol": 77.1, "LDA": 75.3, "HSE06": 77.9}, "polarisation_uC_per_cm2": {"r²SCAN+rVV10": 52.0, "r²SCAN": 50.3, "PBEsol": 52.5, "LDA": 54.9}, "steepest_slope_as_a_field_there_and_back_MV_per_cm": {"r²SCAN+rVV10": [18.8, 18.8], "r²SCAN": [18.6, 18.1], "PBEsol": [18.4, 17.5], "LDA": [17.9, 17.8]}, "reversed_state's_energy_meV_per_formula_unit": {"r²SCAN+rVV10": 3.2, "r²SCAN": 3.0, "PBEsol": 2.9, "LDA": 3.2}, "r²SCAN+rVV10": {"band": "It began as a straight one by the undistorted tetragonal structure, since a band by way of the relaxed tetragonal minimum was higher.", "anions'_mean_travel_against_the_cations_A": 0.566, "effective_charge_of_an_anion_over_that_travel_e": -1.91, "images": {"charge_switched_uC_per_cm2": [0.0, 6.7, 13.4, 20.3, 28.1, 36.7, 51.8, 67.5, 76.1, 83.9, 90.8, 97.3, 104.0], "energy_meV_per_formula_unit": [0.0, 9.3, 31.8, 58.0, 77.0, 82.1, 79.9, 82.9, 78.4, 61.0, 35.3, 12.8, 3.2], "largest_force_left_eV_per_A": 0.03}}, "top": {"r²SCAN+rVV10": {"a_b_c_A": [5.2, 5.06, 5.063], "volume_per_cation_site_A3": 33.31, "by_element": {"Y": {"coordination": 7.2, "bond_A": 2.263, "bader_charge_e": 2.27}, "Hf": {"coordination": 6.4, "bond_A": 2.13, "bader_charge_e": 2.74}, "O": {"coordination": 3.2, "bond_A": 2.132, "bader_charge_e": -1.37}, "F": {"coordination": 2.9, "bond_A": 2.215, "bader_charge_e": -0.82}}, "mean_anion_shifts_from_fluorite_A": {"tetragonal_along_a": 0.281, "polar_along_c": -0.075, "antipolar_along_c": -0.049}}, "gap_eV": {"r²SCAN+rVV10": 5.22, "HSE06": 6.38}}}, "with the layers changing roles": {"motion": "The spacer layers turn polar as the polar ones turn into spacers. Halfway is the Pbcn structure, or the tetragonal one where the antipolar shift vanishes.", "barrier_meV_per_formula_unit": {"r²SCAN+rVV10": 96.5, "r²SCAN": 69.9, "PBEsol": 93.6, "LDA": 137.7, "HSE06": 57.5}, "HSE06_along_the_band": {"about": "The r²SCAN+rVV10 top is image 8, where the start is 0. HSE06 was run on each inner image whose r²SCAN+rVV10 energy over the start is positive and exceeds 80% of HSE06's at that top, and its highest counts as its top. Its own path wasn't relaxed.", "energy_by_image_meV_per_formula_unit": {"2": 34.8, "3": 49.9, "4": 46.0, "5": 22.2, "6": 4.3, "7": 26.0, "8": 53.8, "9": 57.5, "10": 45.1}}, "another_way": "In r²SCAN+rVV10 this band keeps an antipolar shift halfway, as the Pbcn structure does. A second band to the same state, begun by the tetragonal structure, has a barrier of 87.4 meV per formula unit. So this route's other values aren't for the lowest way to that state.", "polarisation_uC_per_cm2": {"r²SCAN+rVV10": 52.6, "r²SCAN": 50.7, "PBEsol": 52.9, "LDA": 55.4}, "steepest_slope_as_a_field_there_and_back_MV_per_cm": {"r²SCAN+rVV10": [17.4, 15.5], "r²SCAN": [17.8, 14.9], "PBEsol": [16.6, 15.0], "LDA": [22.2, 20.1]}, "reversed_state's_energy_meV_per_formula_unit": {"r²SCAN+rVV10": 16.0, "r²SCAN": 15.7, "PBEsol": 16.3, "LDA": 17.0}, "antipolar_shift_near_halfway_A": {"r²SCAN+rVV10": 0.4, "r²SCAN": 0.4, "PBEsol": 0.4, "LDA": 0.37}, "r²SCAN+rVV10": {"anions'_mean_travel_against_the_cations_A": 0.567, "effective_charge_of_an_anion_over_that_travel_e": -1.93, "images": {"charge_switched_uC_per_cm2": [0.0, 10.2, 21.2, 30.8, 38.7, 47.4, 52.6, 57.9, 67.7, 75.0, 84.2, 95.1, 105.2], "energy_meV_per_formula_unit": [0.0, 17.2, 55.8, 83.3, 91.3, 81.9, 73.6, 84.6, 96.6, 89.5, 65.4, 31.3, 16.0], "largest_force_left_eV_per_A": 0.03}}, "top": {"r²SCAN+rVV10": {"a_b_c_A": [5.508, 5.007, 5.128], "volume_per_cation_site_A3": 35.36, "by_element": {"Y": {"coordination": 6.3, "bond_A": 2.233, "bader_charge_e": 2.27}, "Hf": {"coordination": 5.8, "bond_A": 2.086, "bader_charge_e": 2.74}, "O": {"coordination": 2.9, "bond_A": 2.088, "bader_charge_e": -1.37}, "F": {"coordination": 2.9, "bond_A": 2.193, "bader_charge_e": -0.82}}, "mean_anion_shifts_from_fluorite_A": {"tetragonal_along_a": 0.478, "polar_along_c": -0.091, "antipolar_along_c": 0.312}}, "gap_eV": {"r²SCAN+rVV10": 5.53, "HSE06": 6.72}}}, "across the cation planes": {"motion": "The threefold oxygens go on through a plane of cations, by the Pbcm structure. That moves charge the opposite way to the other two routes.", "barrier_meV_per_formula_unit": {"r²SCAN+rVV10": 164.2, "r²SCAN": 177.5, "PBEsol": 167.1, "LDA": 164.0, "HSE06": 195.3}, "polarisation_uC_per_cm2": {"r²SCAN+rVV10": 67.1, "r²SCAN": 68.3, "PBEsol": 66.8, "LDA": 66.5}, "steepest_slope_as_a_field_there_and_back_MV_per_cm": {"r²SCAN+rVV10": [17.2, 17.2], "r²SCAN": [18.0, 18.0], "PBEsol": [17.7, 17.6], "LDA": [18.1, 18.1]}, "reversed_state's_energy_meV_per_formula_unit": {"r²SCAN+rVV10": -0.1, "r²SCAN": -0.1, "PBEsol": -0.1, "LDA": -0.1}, "r²SCAN+rVV10": {"anions'_mean_travel_against_the_cations_A": 0.695, "effective_charge_of_an_anion_over_that_travel_e": -2.01, "images": {"charge_switched_uC_per_cm2": [0.0, 7.9, 18.8, 33.2, 49.7, 67.1, 84.5, 100.9, 115.3, 126.2, 134.1], "energy_meV_per_formula_unit": [0.0, 10.4, 43.5, 95.0, 143.8, 164.0, 144.0, 95.6, 44.1, 10.6, -0.1], "largest_force_left_eV_per_A": 0.04}}, "top": {"r²SCAN+rVV10": {"a_b_c_A": [5.27, 4.984, 4.951], "volume_per_cation_site_A3": 32.51, "by_element": {"Y": {"coordination": 6.6, "bond_A": 2.239, "bader_charge_e": 2.25}, "Hf": {"coordination": 6.1, "bond_A": 2.111, "bader_charge_e": 2.72}, "O": {"coordination": 3.1, "bond_A": 2.1, "bader_charge_e": -1.36}, "F": {"coordination": 2.4, "bond_A": 2.19, "bader_charge_e": -0.83}}, "mean_anion_shifts_from_fluorite_A": {"tetragonal_along_a": 0.369, "polar_along_c": 0.619, "antipolar_along_c": 0.619}}, "gap_eV": {"r²SCAN+rVV10": 4.88, "HSE06": 5.87}}}}, "easiest_uniform_route": {"r²SCAN+rVV10": "by the tetragonal structure", "r²SCAN": "with the layers changing roles", "PBEsol": "by the tetragonal structure", "HSE06": "with the layers changing roles", "note": "r²SCAN+rVV10 counts the second band with the layers changing roles. The other methods have only the first bands."}, "lowest_free_path_found": {"search": "PET-MAD relaxed 14 paths, towards 3 reversed states. The one that was kept, by its r²SCAN+rVV10 top, began as the route across the cation planes, taken by single rows of oxygen. It has 6 high summits in PET-MAD, of which r²SCAN+rVV10 refined 1. No path began from the second, lower band with the layers changing roles, which might have led to a lower one.", "barrier_meV_per_formula_unit": {"r²SCAN+rVV10": 58.6, "r²SCAN": 62.6, "PBEsol": 57.2, "LDA": 57.2}, "PET-MAD": {"deepest_well_on_the_way_under_both_polar_states_meV_per_formula_unit": 12}, "r²SCAN+rVV10": {"barrier_eV_per_cell": 1.88, "barrier_over_the_lowest_uniform_one": 0.71, "rows_of_oxygen_at_the_top": {"under a fifth of the way": 4, "on their way": 4, "over four fifths of the way": 0}}, "top": {"r²SCAN+rVV10": {"a_b_c_A": [5.234, 5.001, 5.055], "volume_per_cation_site_A3": 33.07, "by_element": {"Y": {"coordination": 6.9, "bond_A": 2.246, "bader_charge_e": 2.26}, "Hf": {"coordination": 6.7, "bond_A": 2.13, "bader_charge_e": 2.73}, "O": {"coordination": 3.4, "bond_A": 2.129, "bader_charge_e": -1.36}, "F": {"coordination": 3.0, "bond_A": 2.219, "bader_charge_e": -0.82}}, "mean_anion_shifts_from_fluorite_A": {"tetragonal_along_a": 0.348, "polar_along_c": 0.458, "antipolar_along_c": 0.461}}, "gap_eV": {"r²SCAN+rVV10": 4.99, "HSE06": 6.14}}}, "changes": {"from": "HfO2, stress-free", "the barrier to uniform reversal by the tetragonal structure, in meV per formula unit": {"r²SCAN+rVV10": -2.7, "r²SCAN": -2.2, "PBEsol": -2.7, "LDA": -3.6, "HSE06": -2.3, "methods_agree_on_the_sign": "yes"}, "the barrier to uniform reversal with the layers changing roles, in meV per formula unit": {"r²SCAN+rVV10": 3.7, "r²SCAN": 4.4, "LDA": 3.1, "HSE06": 5.5, "methods_agree_on_the_sign": "yes"}, "the barrier to uniform reversal across the cation planes, in meV per formula unit": {"r²SCAN+rVV10": -3.5, "r²SCAN": -4.5, "PBEsol": -3.4, "LDA": -2.2, "HSE06": -4.8, "methods_agree_on_the_sign": "yes"}, "the barrier on the lowest free path found, in meV per formula unit": {"r²SCAN+rVV10": -2.3, "r²SCAN": -2.8, "PBEsol": -2.8, "LDA": -2.5, "methods_agree_on_the_sign": "yes"}, "the polarisation that reverses by the tetragonal structure, in μC/cm²": {"r²SCAN+rVV10": -1.9, "r²SCAN": -1.9, "PBEsol": -1.9, "LDA": -2.0, "methods_agree_on_the_sign": "yes"}, "the polarisation that reverses across the cation planes, in μC/cm²": {"r²SCAN+rVV10": -1.1, "r²SCAN": -1.0, "PBEsol": -0.9, "LDA": -0.9, "methods_agree_on_the_sign": "yes"}}, "r²SCAN+rVV10_structure_at_the_top_by_the_tetragonal_structure": {"cell_A": [[10.401, 0.0, 0.0], [0.0, 10.12, 0.0], [0.0, 0.0, 10.126]], "fractional_positions": {"Y": "0.0030 0.0056 0.0266", "Hf": "0.9971 0.9999 0.5232; 0.0034 0.2467 0.2731; 0.0028 0.2490 0.7729; 0.9970 0.5010 0.0242; 0.9972 0.4964 0.5188; 0.0034 0.7487 0.2729; 0.0116 0.7365 0.7650; 0.2527 0.9989 0.2725; 0.2562 0.0055 0.7773; 0.2460 0.2504 0.0224; 0.2447 0.2491 0.5247; 0.2531 0.5024 0.2751; 0.2580 0.5038 0.7774; 0.2466 0.7490 0.0265; 0.2474 0.7531 0.5248; 0.4977 0.0034 0.0259; 0.4928 0.0044 0.5239; 0.5004 0.2483 0.2748; 0.5061 0.2517 0.7745; 0.4957 0.5015 0.0262; 0.4945 0.5032 0.5242; 0.5021 0.7496 0.2753; 0.5090 0.7505 0.7749; 0.7533 0.0001 0.2714; 0.7481 0.0068 0.7658; 0.7461 0.2458 0.0247; 0.7480 0.2507 0.5202; 0.7522 0.4994 0.2743; 0.7547 0.5024 0.7735; 0.7427 0.7425 0.0289; 0.7486 0.7510 0.5210", "O": "0.1506 0.1249 0.1516; 0.0986 0.1232 0.3982; 0.1498 0.1151 0.6434; 0.1118 0.1308 0.8912; 0.0914 0.3648 0.1352; 0.1525 0.3713 0.3880; 0.0933 0.3634 0.6340; 0.1568 0.3744 0.8883; 0.1486 0.6148 0.1437; 0.1002 0.6222 0.3965; 0.1512 0.6201 0.6484; 0.1046 0.6212 0.8972; 0.1072 0.8616 0.1468; 0.1538 0.8728 0.3925; 0.0936 0.8628 0.6347; 0.1581 0.8683 0.8865; 0.3980 0.1310 0.1456; 0.3487 0.1296 0.3957; 0.3989 0.1355 0.6455; 0.3562 0.1326 0.8973; 0.3433 0.3848 0.1370; 0.4037 0.3830 0.3876; 0.3428 0.3868 0.6359; 0.4068 0.3850 0.8865; 0.3979 0.6313 0.1469; 0.3495 0.6310 0.3964; 0.4022 0.6350 0.6459; 0.3547 0.6330 0.8969; 0.3495 0.8840 0.1363; 0.4035 0.8818 0.3883; 0.3437 0.8878 0.6360; 0.4117 0.8862 0.8846; 0.6458 0.1149 0.1445; 0.5990 0.1199 0.3955; 0.6469 0.1272 0.6452; 0.6023 0.1196 0.8948; 0.5920 0.3618 0.1344; 0.6530 0.3664 0.3853; 0.5947 0.3735 0.6378; 0.6580 0.3665 0.8854; 0.6455 0.6143 0.1467; 0.5996 0.6198 0.3956; 0.6525 0.6263 0.6473; 0.6031 0.6192 0.8976; 0.5953 0.8627 0.1353; 0.6538 0.8667 0.3860; 0.5955 0.8758 0.6395; 0.6672 0.8660 0.8861; 0.8890 0.1383 0.1516; 0.8488 0.1231 0.3991; 0.8990 0.1294 0.6448; 0.8508 0.1295 0.8913; 0.8410 0.3883 0.1324; 0.9011 0.3763 0.3880; 0.8439 0.3821 0.6366; 0.9074 0.3857 0.8844; 0.8979 0.6304 0.1464; 0.8496 0.6246 0.3975; 0.9026 0.6255 0.6434; 0.8541 0.6366 0.8936; 0.8455 0.8782 0.1363; 0.9035 0.8770 0.3889; 0.8446 0.8821 0.6378", "F": "0.9110 0.8814 0.8734"}}, "run_times": ["tighter r²SCAN+rVV10 relaxations of the phases in our DFT code, 5 runs (96 atoms): 64 to 190 s each on 8 vCPUs (AMD EPYC, Intel Xeon).", "one route's r²SCAN+rVV10 relaxations and elastic bands in our DFT code, with starts and steps from PET-MAD, 5 runs (96 atoms): 842 to 1,688 s each on 8 vCPUs (AMD EPYC, Intel Xeon).", "a search for paths with PET-MAD, and its r²SCAN+rVV10 saddles in our DFT code, 2 runs (96 atoms): 1,308 to 1,313 s each on 16 vCPUs (Intel Xeon).", "r²SCAN+rVV10 single points in our DFT code, with a search for lower electronic states and Bader charges (96 atoms): 2,820 s on 8 vCPUs (AMD EPYC).", "the phases, bands and saddle relaxed again in r²SCAN, in our DFT code, with steps from PET-MAD (96 atoms): 3,086 s on 8 vCPUs (Intel Xeon).", "tighter r²SCAN relaxations of the phases in our DFT code (96 atoms): 186 s on 8 vCPUs (AMD EPYC).", "r²SCAN single points in our DFT code, with a search for lower electronic states (96 atoms): 1,351 s on 8 vCPUs (Intel Xeon).", "the phases, bands and saddle relaxed again in PBEsol, in our DFT code, with steps from PET-MAD (96 atoms): 1,281 s on 8 vCPUs (AMD EPYC).", "tighter PBEsol relaxations of the phases in our DFT code (96 atoms): 371 s on 8 vCPUs (Intel Xeon).", "PBEsol single points in our DFT code, with a search for lower electronic states (96 atoms): 341 s on 8 vCPUs (Intel Xeon).", "the phases, bands and saddle relaxed again in LDA, in our DFT code, with steps from PET-MAD (96 atoms): 2,410 s on 8 vCPUs (AMD EPYC).", "tighter LDA relaxations of the phases in our DFT code (96 atoms): 197 s on 8 vCPUs (AMD EPYC).", "LDA single points in our DFT code, with a search for lower electronic states (96 atoms): 178 s on 8 vCPUs (AMD EPYC).", "HSE06 single points in our DFT code, with a search for lower electronic states (96 atoms): 5,445 s on 16 vCPUs (Intel Xeon).", "r²SCAN+rVV10 single points in our DFT code, with a search for lower electronic states and Berry phases (96 atoms): 3,155 s on 8 vCPUs (Intel Xeon).", "r²SCAN single points in our DFT code, with a search for lower electronic states and Berry phases (96 atoms): 3,539 s on 8 vCPUs (Intel Xeon).", "PBEsol single points in our DFT code, with a search for lower electronic states and Berry phases (96 atoms): 1,617 s on 8 vCPUs (Intel Xeon).", "LDA single points in our DFT code, with a search for lower electronic states and Berry phases (96 atoms): 510 s on 8 vCPUs (AMD EPYC).", "r²SCAN+rVV10 single points in our DFT code, with a search for lower electronic states (96 atoms): 323 s on 8 vCPUs (Intel Xeon).", "HSE06 single points in our DFT code, with a search for lower electronic states (96 atoms): 87 s on one H100."]}